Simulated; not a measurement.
{"formula": "Zr3Cu4Si4", "space_group": "Immm", "property": "surface energy and work function", "of": {"face": "(1 0 0)", "termination": "Zr3Cu4Si4, with Zr3Cu4Si4 at 1.96 Å beneath it as cut"}, "method": {"name": "r²SCAN on a slab", "program": "dft", "known_error": "In our r²SCAN tests, work functions were 0.2 eV too low on average and up to 0.7 (37 faces of 16 crystals), and five elements' mean surface energies within 21% of measurement; compounds' are untested."}, "notes": ["The surface stress is rough: in our test on one face of a metal, it went from 0.8 to 1.9 N/m with the mesh and the thickness.", "The cut breaks 19.2 Zr–Cu (2.84 to 3.20 Å), 19.2 Zr–Si (2.78 to 2.86 Å) and 9.6 Cu–Si (2.39 Å) bonds per nm², for the two new faces together.", "The slab is bare and stoichiometric. A learned potential (PET-OMat) chose its cut and starting positions, from which r²SCAN relaxed it. A reconstruction may have been missed, and no other thickness was tried."], "structure": {"cell": {"a": 3.929, "b": 6.366, "c": 13.064}, "sites": [["Zr", "2a", 0, 0, 0], ["Zr", "4j", 0.5, 0, 0.3747], ["Cu", "8l", 0, 0.3082, 0.3305], ["Si", "4h", 0, 0.1907, 0.5], ["Si", "4i", 0, 0, 0.2155]], "relaxed_in": "r²SCAN", "starting_structure": "a calculated one from the Materials Project", "slab": {"atoms": 66, "thickness_A": 11.8, "surface_cell": {"a": 6.37, "b": 13.06, "gamma": 90.0}}}, "values": {"surface_energy_J_per_m2": 2.0, "work_function_eV": 4.56, "tensile_surface_stress_averaged_over_directions_N_per_m": 2.0, "outer_atoms_move_out_from_slab_middle_A": {"Si": 0.1, "Cu": -0.04, "Zr": {"least": -0.26, "greatest": -0.12}}}, "ground_state": {"method": "r²SCAN", "program": "dft", "energy_above_hull_meV_per_atom": 0, "magnetic_order": "none"}, "run_times": {"this_property": ["The learned potential PET-OMat, first guess at the structure, which DFT may not use (11 atoms): 10 s on 4 vCPUs (Intel Xeon).", "The learned potential PET-OMat, screening and relaxations of candidate slabs, 3 runs (at most 112 atoms): from 32 s (1 face) to 5.2 min (13 faces) on 16 vCPUs (AMD EPYC), summing to 6.7 min.", "r²SCAN relaxation in a fixed cell, 4 runs (cell with vacuum): from 35 s (22 atoms, 60 k-points, 5 steps) to 2.0 min (66 atoms, 18 k-points, 5 steps) on 16 vCPUs (AMD EPYC), summing to 5.1 min.", "r²SCAN single point, 8 runs: from 30 s (22 atoms, 126 k-points, cell with vacuum) to 2.0 min (55 atoms, 48 k-points, cell with vacuum) on 16 vCPUs (AMD EPYC), summing to 8.9 min.", "Together these used 5.5 vCPU-hours.", "These runs were for 4 cuts of its faces together."]}}